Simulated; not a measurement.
{"formula": "WOCl4", "space_group": "I4mm", "property": "the electronic and static permittivities, Born charges and optical vibrations at Γ", "method": {"name": "the dielectric response, starting from the crystal as relaxed in revPBE", "program": "our DFT code", "run_in": "revPBE", "as_run": ["Our DFT code calculated the response to a field and the vibrations at Γ by perturbation theory in revPBE, for the relaxed crystal."], "by_quantity": ["birefringence: revPBE, of the electrons alone, at long wavelengths; in size", "refractive index: revPBE, of the electrons alone, at long wavelengths"], "in_general": "Perturbation theory gives the electronic permittivity and, except in most magnets, the Born charges. Where it can't take the ground state's functional, another stands in. Harmonic vibrations give the ions' part. Against measurements, r²SCAN's electronic permittivity was typically 5% off (HSE06's 2%), at worst 31% high or 66% low, and the top frequency 3%. Across 120 crystals, r²SCAN's static permittivity was typically 4% off below 20, and 21% above. Our DFT code gives the electrons' response and force constants. A repeat uses VASP. Our own scripts take slopes where runs give only forces or Berry phases, impose symmetry and sum rules, find the modes, and apply Gonze and Lee's formulas."}, "notes": ["Our DFT code calculated the response to a field and the vibrations at Γ by perturbation theory in revPBE, for the relaxed crystal."], "caution": "Some of these results are doubtful; see the notes after them.", "structure": {"cell": {"a": 10.294, "c": 5.845}, "sites": [["W", "2a", 0, 0, 0], ["O", "2a", 0, 0, 0.2895], ["Cl", "8d", 0.2179, 0, 0.9071]], "relaxed_in": "revPBE", "starting_structure": "a measured one from the Crystallography Open Database"}, "values": {"electronic_permittivity": 1.85, "static_permittivity": 2.1, "refractive_index": 1.361, "birefringence": 0.118, "lowest_optical_vibration_at_Γ_in_cm⁻¹": 5, "highest_vibration_at_Γ_without_the_longitudinal_shift_in_cm⁻¹": 1005, "highest_vibration_at_Γ_with_the_longitudinal_shift_in_cm⁻¹": 1012}, "notes_on_the_results": {"notes": ["Electronic permittivity ε∞, with the ions held: 1.96 in the plane of a and b and 1.64 along c, with a mean of 1.85. Well below the gap and above the vibrations, the mean gives a refractive index of 1.361, and the birefringence is 0.118, with the lower index for a field along c.", "Born charges in e, as means over directions: W +3.13 (principal values +1.88, +3.76 and +3.76), O −0.62 (principal values −1.39, −0.24 and −0.24), Cl −0.63 (principal values −1.47, −0.35 and −0.07). For a shift and a field along c they are +1.88, −1.39 and −0.12.", "Static permittivity, with the ions free and the cell held: 2.33 in the plane of a and b and 1.67 along c, with a mean of 2.11. Of the 0.26 that the ions add to the mean, 0.15 comes from the vibration at 361 cm⁻¹ (kinetic energy 75% Cl and 24% W) and 0.09 from that at 150 cm⁻¹ (82% Cl and 15% W). The polar vibrations' mean frequency, weighted by what each adds and taken over inverse squares, is 219 cm⁻¹. That leaves out those under 150 cm⁻¹, which together add under 0.01.", "Optical vibrations at Γ, without the longitudinal shift, in cm⁻¹: 5, 22* (×2), 44, 150* (×2), 155*, 217, 255* (×2), 305, 361* (×2), 382*, 1005*. Those marked * are infrared-active. The lowest one's kinetic energy is 100% Cl, and the highest one's 92% O. With the field that a long polar wave brings, the highest frequency in any direction is 1012 cm⁻¹.", "The lowest frequency is too near zero to tell whether the crystal would distort, since for such a vibration a real one under 20 cm⁻¹ can't be told from an imaginary one."], "on_the_method": {"caveats": ["The lowest frequency is too near zero to tell whether the crystal would distort, since for such a vibration a real one under 20 cm⁻¹ can't be told from an imaginary one.", "Its layers, chains or molecules are all but unbound in this functional, so its volume probably depends on where the relaxation stopped."]}}, "run_times": {"this_calculation": ["Our DFT code, revPBE DFPT Γ-point phonons, permittivity and Born charges with their ground state (6 atoms, 45 k-points, 45-point k-mesh for the density and further k-points of its own for the field's response): 33 s on 4 vCPUs (Intel Xeon)."]}}